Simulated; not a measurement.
{"formula": "AgMnSe2", "space_group": "P3m1", "property": "magnetic ground state among collinear orders", "method": {"name": "r²SCAN", "program": "dft", "known_error": "On metals of V to Ni other than oxides and halides in our tests, it told rightly whether a magnet has a net moment or is an antiferromagnet in 82 of 96, made strong magnets' net moments 14% too large on average, and gave moments to 13 of 22 that have no magnetic order. Its competing phases and elements may have used any of our builds. Put on one zero, their energies agreed within 0.13 meV per atom in nine of ten, but about one magnetic run in fifty ended in another state."}, "notes": ["The moments are spins alone, and a site's is that within a sphere whose radius is about 0.4 of its atom's shortest bond.", "A label such as Se1 counts that element's sites, in the structure's order.", "The polarisation is averaged over about 0.1 eV.", "Without a U, r²SCAN can turn an insulating sulfide or selenide with moments into a metal, as r²SCAN did GaV₄S₈ in our tests, though most such metals had no gap in HSE06 either.", "r²SCAN can give a metal moments that are too large, or that the real one lacks, and can choose the wrong order."], "caution": "Some of these results are doubtful; see the notes after them.", "values": {"magnetic_order": "ferromagnetic", "kind_of_order_is_decided_in_this_method": true, "net_moment_μB_per_formula_unit": 4.0, "magnetisation_T": 0.54, "site_moments_μB": {"Mn": 3.98, "Se1": -0.1, "Se2": -0.1}, "spin_polarisation_at_fermi_level_percent": 100, "whole_band_gap_of_the_insulating_spin_eV": 1.45, "list_of_orders": [{"order": "parallel spins", "energy_meV_per_magnetic_atom": 0}, {"order": "spins opposed in none of the Mn–Mn pairs at 3.76 Å and half at 7.12 Å", "energy_meV_per_magnetic_atom": 8.5}, {"order": "spins opposed in none of the Mn–Mn pairs at 3.76 Å and all at 7.12 Å", "energy_meV_per_magnetic_atom": 19.1}, {"order": "spins opposed in 2/3 of the Mn–Mn pairs at 3.76 Å and all at 7.12 Å", "energy_meV_per_magnetic_atom": 45}]}, "structure": {"cell": {"a": 3.757, "c": 7.115}, "sites": [["Ag", "1a", 0, 0, 0], ["Mn", "1b", "1/3", "2/3", 0.4542], ["Se", "1a", 0, 0, 0.6444], ["Se", "1c", "2/3", "1/3", 0.2429]], "relaxed_in": "r²SCAN", "starting_structure": "a calculated one from the Alexandria database"}, "ground_state": {"method": "r²SCAN", "program": "dft", "energy_above_hull_meV_per_atom": 36}, "notes_on_the_results": {"notes": ["By their coarse meshes of k-points, the list's energies can be several meV off.", "Another structure of this formula, one built by analogy with a form of AgCrSe₂, in space group R3m, lies 5 meV per atom below the crystal.", "This is the lowest state found from eight collinear starts. The list's distances and energies, per Mn, are from rougher runs with fewer k-points, on the structure relaxed from parallel spins. With the two compared states relaxed and with the full k-points, the best other state of short period (spins opposed in none of the pairs at 3.76 Å and all at 7.12 Å) lies 17.9 meV per Mn higher. An order that turns over less often, as with two layers up and two down, or unevenly, as with one spin in four, lies closer to parallel spins, at +7.0 meV per Mn with the full k-points, but isn't counted as the best other state. The list leaves out further states, from +56 up.", "The Mn ions lie on a symmetry axis and, by a rough count from the net moment, may have their d level partly filled, and no run started from a Jahn–Teller distortion that alternates from ion to ion. So r²SCAN could have missed a gap that needs such a distortion, or an order of the orbitals or charges.", "It is a half-metal, with its gap in the minority spin."]}}